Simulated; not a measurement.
{"formula": "Hf3Ru4Ge", "space_group": "Pmmm", "property": "optical response and colour of a metal", "method": {"name": "r²SCAN", "program": "dft", "known_error": "In our tests on 21 metals, its reflectance near 633 nm missed the measured one by 4 percentage points in the median, but by 19 to 28 in copper, TiN and AuAl₂, and in an earlier test by 38 in VN."}, "notes": ["The spectrum is that of independent particles, without local fields or spin–orbit coupling. The free electrons' damping isn't calculated, but taken as 0.1 eV. The transitions between bands are smeared by 0.1 eV, and their lifetimes, which would smooth peaks and dips, are left out.", "A reflectance is a flat surface's at normal incidence, and the colour is that of its mirror reflection in daylight. They and ε are means over polarisations. The film is free-standing and has that mean ε, and the sunlight is AM1.5G. The sphere is far smaller than the wavelength, and a value for a range is a mean over photon energy.", "The lowest plasmon is taken as the first energy at which ε₁ rises through zero with an ε₂ under 2, or under 5 if that zero is sharp. The strongest peak of energy loss can lie far higher. Over 8 eV ε₁ often grazes zero, so the plasmon can be many eV wide, and another zero could have counted. Its energy hasn't been tested against measurement."], "structure": {"cell": {"a": 3.222, "b": 4.462, "c": 8.917}, "sites": [["Hf", "1a", 0, 0, 0], ["Hf", "2r", 0, 0.5, 0.2598], ["Ru", "1f", 0.5, 0.5, 0], ["Ru", "1h", 0.5, 0.5, 0.5], ["Ru", "2s", 0.5, 0, 0.2592], ["Ge", "1c", 0, 0, 0.5]], "relaxed_in": "r²SCAN", "starting_structure": "a calculated one from the Alexandria database"}, "values": {"unscreened_plasma_energy_of_free_electrons_eV": 1.78, "least_unscreened_plasma_energy_over_polarisations_eV": 1.53, "polarisation_of_plasmon_and_onset": "along a", "lowest_plasmon_eV": 16.22, "interband_onset_eV": null, "reflectance_percent": {"450 nm": 49, "550 nm": 48, "633 nm": 49, "650 nm": 49}, "permittivity_at_633_nm": {"ε1": 12, "ε2": 20}, "interband_ε2": {"0.5 eV": 30, "0.75 eV": 27, "1 eV": 23, "1.25 eV": 24, "1.5 eV": 25, "2 eV": 20, "3 eV": 20, "5 eV": 16}, "colour_CIELAB": {"L*": 75, "a*": 1, "b*": 0, "C*": 1}, "sunlight_absorbed_by_an_opaque_piece_percent": 49, "daylight_through_a_10_nm_film_percent": 22, "width_of_hyperbolic_range_eV": 0.0, "absorption_of_a_small_sphere_in_water_um2_per_um3": {"400 to 700 nm": 8.3, "700 to 1350 nm": 3.5}, "mean_interband_ε2_from_800_to_2500_nm": 25}, "ground_state": {"method": "r²SCAN", "program": "dft", "energy_above_hull_meV_per_atom": 51, "magnetic_order": "none"}, "notes_on_the_results": {"notes": ["The free electrons' plasma energy is 1.78 eV (2.2 along a, 1.6 along b and 1.5 along c). The plasmon is given for light polarised along a, where the crystal conducts best. That polarisation's ε₁ first rises through zero at 0.33 eV, but with an ε₂ of 79 that is too damped to count as a plasmon. The lowest zero that is sharp, or has little loss, is the plasmon at 16.22 eV.", "For light polarised along a, the ε₂ of the transitions between bands is already over 1 at 0.3 eV, the lowest energy that is looked at, so no onset is given. A clear window, in which it stays under 1 just above the plasmon, is looked for only where the plasmon lies under 5 eV.", "At 633 nm, depending on the polarisation, it reflects 46% along a, 50% along b and 51% along c, a contrast of 5 points.", "The absorption of a small sphere of it in water has no strong, clear peak between 0.5 and 5 eV, but rises to 33 μm² per μm³ by 5 eV. The sphere's plasmon needs ε₁ near −3.5 and a small ε₂.", "From 4.35 eV to 5.16 eV, ε₁ is negative for one polarisation and positive for another, and that is the widest of several such stretches. But to count as hyperbolic it has to be larger in size than ε₂ in both, and no such range is 0.05 eV wide. Within that stretch it comes nearest at 4.92 eV, where ε is 1.4 + 17i along a, −2.1 + 15i along b and −0.50 + 16i along c."]}, "run_times": {"this_property": ["r²SCAN single point with independent-particle optics (8 atoms, 448 k-points, 224-point k-mesh for the optics, 153 bands, k·p interpolation between the k-points): 94 s on 4 vCPUs (AMD EPYC)."]}}